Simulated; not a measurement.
{"formula": "Cs2TlHCl6", "space_group": "I4mm", "property": "band gap", "method": {"name": "HSE06, without phonons or spin–orbit coupling, but for the values that name the coupling", "program": "dft", "known_error": "In our tests on 150 semiconductors to which it gave 1 to 4 eV, HSE06 missed the measured gap by 0.3 eV on average, and was up to about 1 eV too narrow in ionic ones."}, "notes": ["The change that spin–orbit coupling makes to the gap is from HSE06 made self-consistent with it.", "Coordinates of k are in the reciprocal axes of the conventional cell."], "structure": {"cell": {"a": 7.666, "c": 9.827}, "sites": [["Cs", "4b", 0, 0.5, 0], ["Tl", "2a", 0, 0, 0.2077], ["H", "2a", 0, 0, 0.6854], ["Cl", "2a", 0, 0, 0.5536], ["Cl", "2a", 0, 0, 0.9533], ["Cl", "8c", 0.2301, 0.2301, 0.2566]], "relaxed_in": "r²SCAN+rVV10", "starting_structure": "a calculated one from the Alexandria database"}, "values": {"band_gap_eV": 3.22, "gap_type": "indirect", "valence_top_at": "zone-boundary point k = (0.5, 0, 0.5)", "conduction_bottom_at": "Γ", "least_direct_gap_eV": 3.37, "least_direct_gap_at": "Γ", "band_gap_with_spin_orbit_eV": 3.22, "least_direct_gap_with_spin_orbit_eV": 3.37}, "ground_state": {"method": "r²SCAN+rVV10", "program": "dft", "energy_above_hull_meV_per_atom": 18, "band_gap_eV": 2.46, "band_gap_with_spin_orbit_eV": 2.46, "magnetic_order": "none"}, "run_times": {"this_property": ["HSE06 single point with band energies, 2 runs (10 atoms): 7 s (16 k-points, bands at 2 k-points) and 27 s (45 k-points, bands at 5 k-points) on 16 vCPUs.", "HSE06+SOC single point with band energies (10 atoms, 16 k-points, bands at 2 k-points): 68 s on 16 vCPUs (Intel Xeon).", "Together these used 27 vCPU-minutes."]}}